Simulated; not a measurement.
{"material": "GaN, stress-free", "series": ["Wurtzites, in a cell of 48 formula units, stress-free: the host changes"], "method": "Plane-wave PAW DFT in our DFT code, with static nuclei, in a neutral periodic cell of 48 formula units, Ga48N48. Structures were searched with the learned potential PET-MAD, which also proposed the steps, and relaxed on r²SCAN+rVV10's forces at the k-point (¼, ¼, ¼). Values in r²SCAN, PBEsol and LDA are each relaxed again in that functional, on its own lattice, and HSE06's are single points on the r²SCAN+rVV10 structures. Energies, gaps and charges are taken on four k-points that include Γ, after a search for lower electronic states, which also tries spin in the main method, and in the others if the gap is narrow. A gap is between the last filled and the first empty level there, a defect's included. The smooth cutoff is centred at 570 eV, or 510 eV in HSE06. The cell's size and c/a are free, and it keeps its hexagonal or cubic shape. The RPA (with screening to 400 eV) and G₀W₀ are single points on r²SCAN's orbitals, with the r²SCAN+rVV10 structures folded back to their small cells (8×8×5 k-points for 4 atoms). Coordinations are Hoppe's effective ones, with their weighted bond lengths. The layered structure is the wurtzite's own cell, relaxed with each column's mean buckling held at zero, so it needn't be a minimum. Two cells' levels are lined up by the mean electrostatic potential at their N atoms. There is no vibrational, surface or interface energy.", "known_errors": ["The checks against measurements give mean differences, for r²SCAN+rVV10 unless another method is named. Our marks were set beforehand. A value's is in brackets, and changes between compositions or stresses have to be within 50% of their size, with 80% going the right way.", "The lattice constant a, against AlScN and GaScN films: 0.8% off on 13 values (mark 1%); the changes are 31% off; 9 of 9 go the right way. This met our marks.", "The ratio c/a, against AlScN, AlBN, GaScN and ZnMgO films: 0.9% off on 20 values (mark 1.5%); the changes are 33% off; 12 of 12 go the right way. This met our marks.", "The HSE06 gap, against AlScN, AlBN, AlYN and ZnMgO films: 12% off on 13 values (mark 10%); the changes are 39% off; 7 of 8 go the right way. This missed our marks.", "The dopant's share past which rock salt is lower than wurtzite, against where it first appears in films: 33% off on 4 values (mark 25%). This missed our marks. It's 49% against 35 to 40% in AlScN, 37% against 58% in ZnMgO, and 19% against 30% in AlCrN.", "Other dopants weren't checked, nor the effects of vacancies or strain.", "VASP's r²SCAN+rVV10 differs by 1% on 7 energies (of 339 meV per formula unit on average).", "In undoped crystals, on 33 energies (of 350 meV per formula unit on average), the differences from the RPA are 3% for r²SCAN+rVV10, 5% for r²SCAN, 9% for PBEsol, 6% for LDA and 4% for HSE06.", "A doped cell's stress-free phases are searched twice, the second time harder. So a lower form may remain.", "Another quasi-random arrangement of the dopants changed 36 energies between phases by 5% on average, and 27 meV per formula unit at most."], "energy_over_the_wurtzite_phase_meV_per_formula_unit": {"layered hexagonal (held flat)": {"r²SCAN+rVV10": 490.2, "r²SCAN": 495.4, "PBEsol": 468.1, "LDA": 487.0, "HSE06": 489.7, "RPA@r²SCAN": 488.3, "methods_agree_on_the_sign": "yes"}, "rock salt": {"r²SCAN+rVV10": 891.3, "r²SCAN": 947.1, "PBEsol": 860.5, "LDA": 880.6, "HSE06": 955.1, "RPA@r²SCAN": 882.7, "methods_agree_on_the_sign": "yes"}, "zinc blende": {"r²SCAN+rVV10": 13.7, "r²SCAN": 14.0, "PBEsol": 11.6, "LDA": 10.8, "HSE06": 18.9, "RPA@r²SCAN": 17.9, "methods_agree_on_the_sign": "yes"}}, "lowest_of_these": {"r²SCAN+rVV10": "wurtzite", "r²SCAN": "wurtzite", "PBEsol": "wurtzite", "LDA": "wurtzite", "HSE06": "wurtzite", "RPA@r²SCAN": "wurtzite"}, "phases": {"wurtzite": {"search": "PET-MAD relaxed 1 start, of which 1 kept this phase, and r²SCAN+rVV10 refined 1.", "r²SCAN+rVV10": {"a_A": 3.177, "c_A": 5.174, "c_over_a": 1.629, "mean_u": 0.3767, "least_and_most_buckling_of_a_column_A": [0.64, 0.64], "volume_per_cation_site_A3": 22.61, "by_element": {"Ga": {"coordination": 4.0, "bond_A": 1.944, "bader_charge_e": 1.67}, "N": {"coordination": 4.0, "bond_A": 1.944, "bader_charge_e": -1.67}}}, "r²SCAN": {"a_A": 3.184, "c_A": 5.185}, "PBEsol": {"a_A": 3.183, "c_A": 5.186}, "LDA": {"a_A": 3.153, "c_A": 5.141}, "gap_eV": {"r²SCAN+rVV10": 2.37, "r²SCAN": 2.36, "PBEsol": 1.89, "LDA": 2.13, "HSE06": 3.26, "G₀W₀@r²SCAN": 3.6}}, "layered hexagonal (held flat)": {"r²SCAN+rVV10": {"a_A": 3.3, "c_A": 4.712, "c_over_a": 1.428, "mean_u": 0.5, "least_and_most_buckling_of_a_column_A": [0.0, 0.0], "volume_per_cation_site_A3": 22.22, "by_element": {"Ga": {"coordination": 3.4, "bond_A": 1.932, "bader_charge_e": 1.71}, "N": {"coordination": 3.4, "bond_A": 1.932, "bader_charge_e": -1.71}}}, "r²SCAN": {"a_A": 3.3, "c_A": 4.757}, "PBEsol": {"a_A": 3.306, "c_A": 4.731}, "LDA": {"a_A": 3.278, "c_A": 4.679}, "gap_eV": {"r²SCAN+rVV10": 1.92, "r²SCAN": 1.88, "PBEsol": 1.41, "LDA": 1.7, "HSE06": 2.75}, "last_filled_and_first_empty_levels'_shifts_from_the_wurtzite_phase_eV": {"HSE06": [0.49, -0.02]}}, "rock salt": {"search": "PET-MAD relaxed 1 start, of which 1 kept this phase, and r²SCAN+rVV10 refined 1.", "r²SCAN+rVV10": {"a_A": 4.209, "volume_per_cation_site_A3": 18.65, "by_element": {"Ga": {"coordination": 6.0, "bond_A": 2.105, "bader_charge_e": 1.77}, "N": {"coordination": 6.0, "bond_A": 2.105, "bader_charge_e": -1.77}}}, "r²SCAN": {"a_A": 4.218}, "PBEsol": {"a_A": 4.22}, "LDA": {"a_A": 4.182}, "gap_eV": {"r²SCAN+rVV10": 1.31, "r²SCAN": 1.28, "PBEsol": 0.67, "LDA": 0.71, "HSE06": 2.08}, "last_filled_and_first_empty_levels'_shifts_from_the_wurtzite_phase_eV": {"HSE06": [0.11, -1.08]}}, "zinc blende": {"search": "PET-MAD relaxed 1 start, of which 1 kept this phase, and r²SCAN+rVV10 refined 1.", "r²SCAN+rVV10": {"a_A": 4.489, "volume_per_cation_site_A3": 22.62, "by_element": {"Ga": {"coordination": 4.0, "bond_A": 1.944, "bader_charge_e": 1.66}, "N": {"coordination": 4.0, "bond_A": 1.944, "bader_charge_e": -1.66}}}, "r²SCAN": {"a_A": 4.499}, "PBEsol": {"a_A": 4.498}, "LDA": {"a_A": 4.457}, "gap_eV": {"r²SCAN+rVV10": 2.19, "r²SCAN": 2.18, "PBEsol": 1.72, "LDA": 1.95, "HSE06": 3.07}, "last_filled_and_first_empty_levels'_shifts_from_the_wurtzite_phase_eV": {"HSE06": [0.01, -0.19]}}}, "r²SCAN+rVV10_structure_of_the_wurtzite_phase": {"cell_A": [[9.53, 0.0, 0.0], [0.0, 11.005, 0.0], [0.0, 0.0, 10.349]], "fractional_positions": {"Ga": "0.0000 0.0000 0.0000; 0.1667 0.2500 0.0000; 0.0000 0.1667 0.2500; 0.1666 0.4167 0.2500; 0.0000 0.0000 0.5000; 0.1667 0.2500 0.5000; 0.0000 0.1667 0.7500; 0.1666 0.4167 0.7500; 0.0000 0.5000 0.0000; 0.1667 0.7500 0.0000; 0.0000 0.6667 0.2500; 0.1667 0.9167 0.2500; 0.0000 0.5000 0.5000; 0.1667 0.7500 0.5000; 0.0000 0.6667 0.7500; 0.1666 0.9167 0.7500; 0.3334 0.0000 0.0000; 0.5000 0.2500 0.0000; 0.3333 0.1667 0.2500; 0.5000 0.4167 0.2500; 0.3334 0.0000 0.5000; 0.5000 0.2500 0.5000; 0.3333 0.1667 0.7500; 0.5000 0.4167 0.7500; 0.3333 0.5000 0.0000; 0.5000 0.7500 0.0000; 0.3333 0.6667 0.2500; 0.5000 0.9167 0.2500; 0.3334 0.5000 0.5000; 0.5000 0.7500 0.5000; 0.3333 0.6667 0.7500; 0.5000 0.9167 0.7500; 0.6667 0.0000 0.0000; 0.8333 0.2500 0.0000; 0.6666 0.1667 0.2500; 0.8333 0.4167 0.2500; 0.6667 0.0000 0.5000; 0.8334 0.2500 0.5000; 0.6666 0.1667 0.7500; 0.8333 0.4167 0.7500; 0.6667 0.5000 0.0000; 0.8334 0.7500 0.0000; 0.6666 0.6667 0.2500; 0.8333 0.9167 0.2500; 0.6667 0.5000 0.5000; 0.8334 0.7500 0.5000; 0.6666 0.6667 0.7500; 0.8333 0.9167 0.7500", "N": "0.0000 0.0000 0.1884; 0.1667 0.2500 0.1884; 0.0000 0.1667 0.4384; 0.1666 0.4167 0.4384; 0.0000 0.0000 0.6884; 0.1667 0.2500 0.6884; 0.9999 0.1667 0.9384; 0.1666 0.4166 0.9383; 0.0000 0.5000 0.1884; 0.1667 0.7500 0.1884; 0.9999 0.6667 0.4383; 0.1666 0.9166 0.4384; 0.0000 0.5000 0.6884; 0.1667 0.7500 0.6884; 0.9999 0.6666 0.9383; 0.1666 0.9166 0.9384; 0.3334 0.0000 0.1884; 0.5000 0.2500 0.1884; 0.3333 0.1666 0.4384; 0.5000 0.4167 0.4384; 0.3334 0.0000 0.6884; 0.5000 0.2500 0.6884; 0.3333 0.1667 0.9384; 0.4999 0.4167 0.9384; 0.3334 0.5000 0.1884; 0.5000 0.7500 0.1884; 0.3333 0.6667 0.4384; 0.5000 0.9166 0.4384; 0.3333 0.5000 0.6884; 0.5000 0.7500 0.6884; 0.3333 0.6667 0.9384; 0.4999 0.9167 0.9383; 0.6667 0.0000 0.1884; 0.8333 0.2500 0.1884; 0.6666 0.1667 0.4383; 0.8333 0.4167 0.4384; 0.6667 0.0000 0.6884; 0.8333 0.2500 0.6884; 0.6666 0.1666 0.9383; 0.8333 0.4167 0.9384; 0.6667 0.5000 0.1884; 0.8333 0.7500 0.1884; 0.6666 0.6666 0.4384; 0.8333 0.9166 0.4384; 0.6667 0.5000 0.6884; 0.8334 0.7500 0.6884; 0.6666 0.6666 0.9384; 0.8333 0.9166 0.9384"}}, "run_times": ["one phase's search with PET-MAD, and its r²SCAN+rVV10 relaxations in our DFT code, 3 runs (96 atoms): 47 to 61 s each on 4 vCPUs (AMD EPYC).", "one route's r²SCAN+rVV10 relaxations and elastic bands in our DFT code, with starts and steps from PET-MAD (96 atoms): 826 s on 4 vCPUs (AMD EPYC).", "r²SCAN+rVV10 single points in our DFT code, with a search for lower electronic states and Bader charges (96 atoms): 426 s on 8 vCPUs (AMD EPYC).", "the phases, bands and saddle relaxed again in r²SCAN, in our DFT code, with steps from PET-MAD (96 atoms): 991 s on 4 vCPUs (AMD EPYC).", "r²SCAN single points in our DFT code, with a search for lower electronic states (96 atoms): 88 s on 8 vCPUs (AMD EPYC).", "the phases, bands and saddle relaxed again in PBEsol, in our DFT code, with steps from PET-MAD (96 atoms): 363 s on 4 vCPUs (AMD EPYC).", "PBEsol single points in our DFT code, with a search for lower electronic states (96 atoms): 112 s on 8 vCPUs (AMD EPYC).", "the phases, bands and saddle relaxed again in LDA, in our DFT code, with steps from PET-MAD (96 atoms): 591 s on 4 vCPUs (AMD EPYC).", "LDA single points in our DFT code, with a search for lower electronic states (96 atoms): 58 s on 8 vCPUs (AMD EPYC).", "HSE06 single points in our DFT code, with a search for lower electronic states (96 atoms): 57 s on one H200.", "single point with r²SCAN, then the RPA, in our DFT code, 5 runs (2 to 4 atoms): 10 to 19 s each on one H200.", "single point with r²SCAN, then GW, in our DFT code (4 atoms): 11 s on one H200."]}